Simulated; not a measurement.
{"formula": "ZnAl2Se4", "space_group": "I-4", "property": "second-order optical susceptibility", "method": {"name": "r²SCAN perturbation theory to third order, for the electrons at low frequency with the ions held", "program": "The DFT code, with our own scripts for the figures over directions", "known_error": "In our tests on 17 crystals with gaps over 1.5 eV in r²SCAN, a main entry was typically 15% from the one measured with infrared light and at worst 3 times it, in NaNO₂, and small entries were far rougher."}, "notes": ["The response has local fields but no excitons, and keeps r²SCAN's own gap, which is about 2.9 eV on its k-mesh, though a mesh can miss the band edges.", "d is half of χ⁽²⁾, in Voigt's notation with x, y and z along a, b and c. Symmetry, and Kleinman's at low frequency, gives the entries that aren't listed, and all change sign in the inverted crystal.", "A powder's d is Kurtz and Perry's root mean square over orientations, which ignores phase matching. The largest d is a size, without its sign.", "Miller's ratio is the powder's d over the cube of the mean linear susceptibility.", "The remaining notes are on the crystal's structure and ground state.", "The gap in r²SCAN is typically 20 to 30% too narrow, by our tests."], "caution": "The crystal's structure or ground state is in some doubt; see the notes after the results.", "structure": {"cell": {"a": 5.571, "c": 10.909}, "sites": [["Zn", "2a", 0, 0, 0], ["Al", "2b", 0, 0, 0.5], ["Al", "2c", 0, 0.5, 0.25], ["Se", "8g", 0.2385, 0.2511, 0.6313]], "relaxed_in": "r²SCAN", "starting_structure": "a measured one from the Crystallography Open Database"}, "values": {"powder_d_pm_per_V": 12.4, "largest_d_with_pump_and_harmonic_polarised_alike_pm_per_V": 17.0, "light_polarised_for_that_d": "at θ = 55° from z and φ = −42° from x", "d_pm_per_V": {"d14": 14.6, "d31": -1.52}, "refractive_indices_for_light_polarised": {"across c": 2.373, "along c": 2.377}, "miller_ratio_pm_per_V": 0.125}, "ground_state": {"method": "r²SCAN", "program": "dft", "energy_above_hull_meV_per_atom": 0, "magnetic_order": "none"}, "notes_on_the_results": {"notes": ["The remaining notes are on the crystal's structure and ground state.", "Only estimates put some other structures of this formula higher, so one may still be lower. They rest partly on a stored DFT result in the DFT code's r²SCAN+rVV10, shifted by a fit to the scale of the DFT code's r²SCAN, and partly on a structure that a learned potential relaxed, and DFT didn't."]}, "run_times": {"this_property": ["r²SCAN DFPT Raman tensors and χ⁽²⁾ with their ground state (7 atoms, 4×4×4 k-mesh, 9×9×9 k-mesh for the density and further k-points of its own for the field's response): 1.8 min on 16 vCPUs (AMD EPYC)."]}}